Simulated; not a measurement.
{"formula": "CaGa2TeO6", "space_group": "C2/c", "property": "barrier to an ion's migration", "of": {"ion": "Ca", "charge": 2, "mechanism": "interstitial", "path": "the easiest"}, "method": {"name": "a search for hops in the learned potential PET-MAD, which gave no path to be calculated in r²SCAN", "program": "UPET 0.3.1 and ASE 3.30", "known_error": "For insulators' own interstitials we have compared only four barriers with measurements, and plain r²SCAN was 0.2 to 0.4 eV too low for F in three fluorites, and 0.06 for Ag in AgBr."}, "notes": ["Within one search, any second potential only recalculates the energies, with no atom moved, and its figures aren't given here.", "The values leave out spin–orbit coupling.", "The remaining notes are on the crystal's structure and ground state.", "The gap in r²SCAN is typically 20 to 30% too narrow, by our tests."], "values": {"barrier_eV": null}, "structure": {"cell": {"a": 10.372, "b": 9.229, "c": 5.845, "beta": 105.66}, "sites": [["Ca", "4e", 0, 0.0985, 0.25], ["Ga", "8f", 0.208, 0.4092, 0.2448], ["Te", "4e", 0, 0.7189, 0.25], ["O", "8f", 0.1032, 0.1244, 0.6601], ["O", "8f", 0.1189, 0.2503, 0.09], ["O", "8f", 0.1766, 0.4393, 0.5343]], "relaxed_in": "r²SCAN", "starting_structure": "a calculated one from the Alexandria database"}, "ground_state": {"method": "r²SCAN", "program": "dft", "energy_above_hull_meV_per_atom": 84, "magnetic_order": "none"}, "notes_on_the_results": {"notes": ["No barrier is given, since the perfect crystal is unstable in the learned potential PET-MAD: relaxed from small random shifts, its atoms end up to 0.4 Å from their sites, and its energy falls by 9 meV per atom, which is too far for the search to follow hops between those sites. That rests on structures that the potential relaxed and DFT didn't."]}, "run_times": {"this_property": ["The learned potential PET-MAD, relaxations and nudged elastic bands for an interstitial's hops, unfinished (61 atoms): 21 s on 16 vCPUs (Intel Xeon)."]}}